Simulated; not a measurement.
{"formula": "Fr4CdAs2", "space_group": "R-3m", "property": "refractive index and optical absorption", "method": {"name": "r²SCAN+rVV10 by independent particles, moved to HSE06's gap, without excitons, local fields, phonons or spin–orbit coupling", "program": "dft", "known_error": "In our tests on 54 crystals with direct gaps over 1.2 eV, it missed the refractive index measured below the gap by 3% on average, while Abbe numbers were about a quarter too high, and absorption near the edge was often only half the measured."}, "notes": ["The remaining notes are on the crystal's structure and ground state.", "Nearly all the compounds of Fr from which the hull is built are copies of like elements' compounds, so a missing competing phase is likelier than usual."], "caution": "Some of these results are doubtful; see the notes after them.", "structure": {"cell": {"a": 6.359, "c": 29.205}, "sites": [["Fr", "6c", 0, 0, 0.2089], ["Fr", "6c", 0, 0, 0.38], ["Cd", "3a", 0, 0, 0], ["As", "6c", 0, 0, 0.0849]], "relaxed_in": "r²SCAN+rVV10", "starting_structure": "a guess, made by putting other elements into another crystal's structure, with its cell estimated from like compounds, by learned potentials and a fit to DFT's volumes"}, "values": {"refractive_index_at_long_wavelengths": 2.45, "electronic_permittivity": 6.02, "refractive_index_at_589_nm": 3.16, "refractive_index_at_589_nm_by_polarisation": {"across c": 2.96, "along c": 3.56}, "birefringence_at_long_wavelengths": 0.3, "birefringence_at_589_nm": 0.594, "abbe_number": null, "onset_of_direct_absorption_at_1_per_μm_eV": 1.74, "onset_above_band_gap_eV": 0.99, "onset_of_direct_absorption_at_10_per_μm_eV": 2.29, "direct_absorption_at_589_nm_per_μm": 7.7, "efficiency_of_an_ideal_solar_cell_0.5_μm_thick_by_direct_absorption_percent": 9.2}, "ground_state": {"method": "r²SCAN+rVV10", "program": "dft", "energy_above_hull_meV_per_atom": 0, "magnetic_order": "none"}, "notes_on_the_results": {"notes": ["Every transition is moved up by 0.35 eV, which makes the least direct gap 1.12 eV, as in HSE06. The band gap in HSE06 is 0.75 eV, and without phonons nothing is absorbed between the two.", "The transition across r²SCAN+rVV10's least direct gap, at Γ, is forbidden or nearly so: its Kane energy 2|p|²/m is under 0.01 eV. The first transition at that point whose mean Kane energy is 1 eV or more lies 0.61 eV higher.", "Direct absorption that is under 1 per μm, but can still matter in a thick piece, begins at the least direct gap of 1.12 eV.", "Some polarisation reaches 1 per μm at 1.73 eV, and at 2.04 eV all of them do, a spread of 0.31 eV. By axis, it is first reached at 1.73 eV across c and 2.04 eV along c.", "Up to 8 eV, the mean ε₂, smoothed by 0.1 eV, has peaks of 10 at 2.7 eV, 6.1 at 3.9 eV and 6.1 at 5.4 eV.", "Light of 589 nm lies above the direct gap, so the index there is the real part of a complex one, which we haven't tested and which can change fast with the wavelength. The mean index rises by 0.3295 from 656 to 486 nm, for an Abbe number of 6.6, which doesn't count, since the crystal absorbs at or near those wavelengths.", "Sunlight (AM1.5G) offers 57.4 mA/cm² above the band gap of 0.75 eV, of which a film 500 nm thick on a mirror, with no reflection at its front, absorbs 22.3 by direct transitions. With only the radiative loss of a perfect absorber with that gap, a film's efficiency would be 9.2%. With so indirect a gap a real film also absorbs with a phonon's help, as silicon does, and could be far more efficient.", "Spin–orbit coupling, which is left out, narrows the least direct gap by 0.14 eV, and may move the onsets by as much.", "The onsets share the error of HSE06's gap. In our tests on 27 semiconductors to which it gave under 1 eV, HSE06 missed the measured gap by 0.2 eV on average.", "The remaining notes are on the crystal's structure and ground state.", "In r²SCAN+rVV10, a gap as narrow as this crystal's is often half the real one, or less."]}, "run_times": {"this_property": ["HSE06 single point with band energies (7 atoms, 49 k-points, bands at 2 k-points): 16 s on 32 vCPUs (Intel Xeon).", "r²SCAN+rVV10 single point with independent-particle optics, 2 runs (7 atoms, 108 k-points): 53 s (1 k-point for the optics, 15 empty bands) and 13 min (56 empty bands, k·p interpolation between the k-points) on 4 vCPUs (Intel Xeon).", "Together these used 63 vCPU-minutes."]}}